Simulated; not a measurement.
{"step": "Si2H6* → 2 SiH3*", "covered_by": "Ni*, 18 in the cell, or 15.6 a nm²", "face": "NiSi₂(111)", "about": "Part of a network of reactions for the thermal atomic layer deposition of NiSi2 on itself. The slab was cut from the crystal at rev-vdW-DF2's lattice (a = 5.437 Å), and is 10.9 Å thick, with its lowest 50% of atoms held and Si outermost. In rev-vdW-DF2 it had the lowest surface energy of 18 endings of 9 low-index faces that aren't polar, each in its smallest cell, at chemical potentials midway between those of the film's equilibria with its two neighbouring solids. In rev-vdW-DF2's tests of this slab with Cl, CO and an adatom, a finer k-mesh than the energies' moved an energy of adsorption by up to 0.02 eV (2.5%), a wider cell (where the site was the same) by 0.009 eV (1.1%), and more held layers by 0.01 eV (1.2%), where the percentages are of those energies' mean size.", "method": "Plane-wave PAW DFT in our DFT code. rev-vdW-DF2 made the structures and vibrations, from starts that learned potentials proposed, and r²SCAN+rVV10, optB88-vdW and RPBE are single points on those structures. optB88-vdW is close kin to rev-vdW-DF2, so their agreement shows little. RPBE has no dispersion, so it binds large fragments too weakly, to the slab and to each other. A star marks what is adsorbed. Energies are electronic, with no zero-point energy unless they say so. PET-MAD ran with D3 dispersion. The slab is Ni36Si72, with its lowest 54 atoms held, in a cell of 1.15 nm² by 30 Å, with a dipole correction. Its k-mesh is 2×2 shifted for structures and 3×3 shifted for energies, which are extrapolated from a Gaussian smearing of 0.2 eV. Each energy had a search for lower electronic states. rev-vdW-DF2's also tested for a magnet, and the other methods have spin only where it found one. But r²SCAN+rVV10, which favours magnets, was tried with spin on this layer in any case. In a bond or a structure the slab's atoms are marked (s) and the layer's (l), and z is from the slab's highest atom under the layer alone. Atoms count as bonded within 1.22 times the sum of their covalent radii plus 0.1 Å, and hollows of different stacking aren't told apart. Wavenumbers are with the slab held still, so by the reduced mass the stretch of a bond to one of its atoms is too low, by up to about half where that atom is much the lighter. The layer is held still too, so the stretch of a heavy atom's bond to one of its light atoms can be several times too low. The layer serves as the surface. Its atoms stay near their places in the lowest arrangement found in which all touch the slab, and none of the slab's moves by over about 1.8 Å. Each energy is taken against that layer alone. Whatever the equation names is added to the whole layer. Whether such a layer would form, or last at a process's temperature, isn't tested here. Each reactant and product is at its lowest found, in a cell of its own with the whole layer.", "the_layer_alone_in_rev-vdW-DF2": {"copies_by_their_bonds": {"Ni to 3 Ni and 4 Si": 9, "Ni to 1 Ni and 3 Si": 9}, "contacts_of_bonding_length_between_copies": {"Ni–Ni": 27}, "it_rebuilds_the_face": "It moves atoms of the slab by up to about 1.4 Å."}, "search": "The learned potential PET-MAD began 18 scans and 40 guesses with the bonds half made, and refined the lowest. DFT tried 1 of its lowest paths, and a lower one may exist. Moves between sites are taken to be faster than the step.", "known_errors": ["Against 15 barriers of small molecules on Ru, Rh, Ir and NiAl, derived from measurements (three are those of functionals that match molecular beams, one of them RPBE), the mean absolute error was 0.41 eV (46% of the mean size) in rev-vdW-DF2, 0.50 (55%) in r²SCAN+rVV10, 0.35 (39%) in optB88-vdW and 0.16 (18%) in RPBE. On average rev-vdW-DF2 put the 7 from the gas 0.56 eV (77%) too low, the 5 splittings on the surface 0.29 eV (31%) too low and the 3 recombinations 0.28 eV (22%) too high. In rev-vdW-DF2, 29 differences between them of over 0.2 eV (0.87 on average) were 58% off, and 86% had the right sign. So rev-vdW-DF2 missed our pass mark (0.2 eV and 25%, with differences under 50% off and 85% right in sign). RPBE met it. Trends between faces are barely tested. No measured case had a halogen, a precursor or a large ligand, or was on Mo or a silicide.", "That check is of clean faces. Among spectators only two values were checked, water's binding among O on Ru and CO's barrier to burning among O on Rh (with 0.44 of a layer, against the measured 0.5), and the mean absolute error was 0.18 eV (20% of the mean size) in rev-vdW-DF2, 0.33 (37%) in r²SCAN+rVV10, 0.18 (21%) in optB88-vdW and 0.27 (30%) in RPBE. These are too few for a pass.", "A lower arrangement may exist. A fragment that is no step's reactant has seldom had such a start.", "Of 161 random states and tops on covered faces, a search twice as long from another seed found one lower by over 0.1 eV for 29 (18%), by 1.12 eV at most, and only a higher one for 25. It found one for 1 of the 2 that had none.", "In 14 random cases with no spin in the narrower cells, VASP's r²SCAN+rVV10 gave the saddles' heights over their two ends within 0.008 eV of this program's on average (1.0% of their mean size), and 0.04 eV at worst."], "outcome": "The top is a saddle that was converged on DFT's forces, with a negative curvature along its mode. DFT relaxations from its two sides gave the structures before and after it. Those could stop at 0.05 eV/Å, so either may be a shelf and no true minimum.", "top_above_the_reactants_eV": {"covered": {"rev-vdW-DF2": 0.41, "r²SCAN+rVV10": 0.4, "optB88-vdW": 0.44, "RPBE": 0.45, "range": "0.05 eV, 12% of their mean size (0.04 eV without RPBE)"}, "clean": {"rev-vdW-DF2": 0.83, "r²SCAN+rVV10": 0.86, "optB88-vdW": 0.92, "RPBE": 1.07}}, "top_above_the_free_molecule_eV": {"covered": {"rev-vdW-DF2": -2.3, "r²SCAN+rVV10": -2.99, "optB88-vdW": -1.74, "RPBE": -1.08, "range": "1.91 eV, 94% of their mean size (1.25 eV without RPBE)", "signs": "agree"}, "clean": {"rev-vdW-DF2": 0.47, "r²SCAN+rVV10": 0.51, "optB88-vdW": 0.49, "RPBE": 1.27}}, "top_above_the_products_eV": {"covered": {"rev-vdW-DF2": 1.35, "r²SCAN+rVV10": 1.45, "optB88-vdW": 1.32, "RPBE": 1.37, "range": "0.13 eV, 9% of their mean size (0.13 eV without RPBE)"}, "clean": {"rev-vdW-DF2": 1.88, "r²SCAN+rVV10": 2.14, "optB88-vdW": 1.95, "RPBE": 1.97}}, "reaction_energy_eV": {"clean": {"rev-vdW-DF2": -1.05, "r²SCAN+rVV10": -1.28, "optB88-vdW": -1.03, "RPBE": -0.9}}, "rise_of_the_top_from_the_clean_face_eV": {"rev-vdW-DF2": -2.77, "r²SCAN+rVV10": -3.5, "optB88-vdW": -2.23, "RPBE": -2.35, "range": "1.27 eV, 47% of their mean size (1.27 eV without RPBE)", "signs": "agree"}, "rates": {"about": "By transition-state theory, at kT/h over the highest in free energy of the top and the two sides, with no tunnelling, diffusion or count of equivalent paths. Where two fragments meet, a constant is per site, and is to be multiplied by both coverages. The adsorbate's atoms vibrate harmonically on a rigid slab, with imaginary modes and those under 50 cm⁻¹ raised to that, which understates the entropy of what is loosely bound. They leave out the layer's own vibrations and the entropy of its arrangements.", "°C": [200, 300, 400], "forward": {"rev-vdW-DF2_zero_point_change_to_the_top_eV": -0.07, "rev-vdW-DF2_prefactor_over_the_top_at_300_°C_per_s": "1.6e+13", "log10_rate_constant_per_s": {"rev-vdW-DF2": [9.6, 10.3, 10.8], "r²SCAN+rVV10": [9.6, 10.3, 10.8], "optB88-vdW": [9.2, 10.0, 10.5], "RPBE": [9.1, 9.9, 10.5], "range": [0.5, 0.4, 0.3], "range_without_RPBE": [0.4, 0.3, 0.3]}}, "backward": {"rev-vdW-DF2_zero_point_change_to_the_top_eV": -0.04, "rev-vdW-DF2_prefactor_over_the_top_at_300_°C_per_s": "3.3e+13", "log10_rate_constant_per_s": {"rev-vdW-DF2": [-0.6, 1.9, 3.8], "r²SCAN+rVV10": [-1.7, 1.1, 3.0], "optB88-vdW": [-0.3, 2.2, 4.0], "RPBE": [-0.8, 1.8, 3.6], "range": [1.4, 1.1, 1.0], "range_without_RPBE": [1.4, 1.1, 1.0]}}, "from_the_gas": {"about": "Of an ideal gas that is trapped at every collision, and then either leaves or takes this step, on 15 sites a nm².", "collisions_per_site_and_s_at_10_Pa": [10000.0, 9300.0, 8600.0], "log10_chance_per_collision": {"rev-vdW-DF2": [0.0, 0.0, 0.0], "r²SCAN+rVV10": [0.0, 0.0, 0.0], "optB88-vdW": [0.0, 0.0, 0.0], "RPBE": [0.0, 0.0, 0.0], "range": [0.0, 0.0, 0.0], "range_without_RPBE": [0.0, 0.0, 0.0]}}}, "in_rev-vdW-DF2": {"apart": {"Si2H6*": "Si to 3 Ni and 1 Si; H to 1 Ni (×4); Si to 4 Ni and 1 Si", "SiH3*": "Si to 4 Ni and 3 Si; H to 1 Ni (×3)"}, "along_the_path": {"before": {"eV_against_the_top_on_the_structures_mesh": -0.39, "parting_Si1–Si5_Å": 2.85, "bonded": "Si to 3 Ni and 1 Si; H to 1 Ni (×4); Si to 4 Ni and 1 Si"}, "top": {"eV_against_the_top_on_the_structures_mesh": 0.0, "parting_Si1–Si5_Å": 2.99, "bonded": "Si to 3 Ni and 1 Si; H to 1 Ni (×4); Si to 4 Ni and 1 Si"}, "after": {"eV_against_the_top_on_the_structures_mesh": -1.19, "parting_Si1–Si5_Å": 4.01, "bonded": "Si to 4 Ni and 1 Si; H to 1 Ni (×5); Si to 4 Ni"}}, "at_the_top": {"bonds_to_the_slab_Å": {"Si1–Ni(l)": [2.17, 2.22, 2.73], "Si1–Si(s)": [2.77], "H2–Ni(l)": [1.5], "H3–Ni(l)": [1.51], "Si5–Ni(l)": [2.33, 2.35, 2.45, 2.47], "Si5–Si(s)": [2.87], "H6–Ni(l)": [1.59], "H8–Ni(l)": [1.57]}, "own_bonds_Å": {"Si1–H3": 1.9, "Si1–H4": 1.5, "Si5–H6": 1.71, "Si5–H7": 1.5, "Si5–H8": 1.73}, "bader_charge_e": 0.39, "bader_charges_e": {"Si1": 1.35, "H2": -0.19, "H3": -0.23, "H4": -0.62, "Si5": 1.62, "H6": -0.48, "H7": -0.61, "H8": -0.45}, "work_function_eV": {"the_layer_alone": 4.96, "with_it": 4.82}, "wavenumbers_cm-1": "158i 177 183 214 261 265 289 329 399 416 471 497 583 599 676 829 1041 1077 1555 1623 1846 1862 2098 2105", "structure_Å": "Si1 0.00 0.00 1.81; H2 1.86 0.75 1.98; H3 -1.87 -0.21 2.04; H4 0.06 0.04 3.31; Si5 2.09 -2.13 1.78; H6 0.74 -3.12 2.14; H7 2.20 -1.64 3.19; H8 3.33 -3.29 2.10; Si(s) 0.05 -0.94 -0.79; Ni(l) 0.07 1.33 -0.57; Ni(l) -1.78 0.14 0.58; Ni(l) 1.90 0.04 0.66; Si(s) 3.97 -0.93 -0.02; Ni(l) 2.06 -2.01 -0.68; Ni(l) 3.84 -3.16 0.63; Ni(l) 0.18 -2.90 0.67"}}, "notes": ["Si2H6* is bound differently on the clean face (no bond to the slab), so the two faces' values are of unlike states."], "doubts": ["Some of these results are doubtful; see the notes after them."], "notes_on_the_results": {"doubts": ["Si2H6* moves an atom of the slab or the layer by 0.79 Å, so it doesn't simply lie on the face as that was cut.", "The top moves an atom of the slab or the layer by 0.77 Å, so it doesn't simply lie on the face as that was cut."]}, "run_times": ["a search for a fragment's layers with the learned potential PET-MAD (135 atoms): 3,081 s on 16 vCPUs (AMD EPYC).", "anneals by molecular dynamics, and relaxations with a learned potential, and not DFT (126 atoms): 50 s on one shared H100.", "relaxations with a learned potential, and not DFT (126 atoms): 1 s on one shared H100.", "rev-vdW-DF2 relaxation of a slab in our DFT code, 3 runs (126 atoms): 129 to 209 s each on 16 vCPUs (AMD EPYC, Intel Xeon).", "rev-vdW-DF2 single point on a slab in our DFT code, with a search for lower electronic states, 4 runs (126 to 134 atoms): 41 to 895 s each on 16 vCPUs (AMD EPYC, Intel Xeon).", "a search for a fragment's poses with the learned potential PET-MAD (134 atoms): 522 s on 16 vCPUs (AMD EPYC).", "a search for a step's saddles with the learned potential PET-MAD (134 atoms): 1,607 s on 16 vCPUs (Intel Xeon).", "rev-vdW-DF2 search for a saddle and its ends in our DFT code, with the learned potential PET-MAD choosing the steps (134 atoms): 2,266 s on 16 vCPUs (Intel Xeon).", "r²SCAN+rVV10 single point on a slab in our DFT code, with a search for lower electronic states, 2 runs (126 to 134 atoms): 452 to 548 s each on 16 vCPUs (Intel Xeon).", "optB88-vdW single point on a slab in our DFT code, with a search for lower electronic states, 2 runs (126 to 134 atoms): 110 to 147 s each on 16 vCPUs (Intel Xeon).", "RPBE single point on a slab in our DFT code, with a search for lower electronic states, 2 runs (126 to 134 atoms): 55 to 60 s each on 16 vCPUs (AMD EPYC).", "r²SCAN+rVV10 single point on a slab in our DFT code, with a search for lower electronic states, 2 runs (126 to 134 atoms): 380 to 729 s each on 32 vCPUs (AMD EPYC, Intel Xeon).", "rev-vdW-DF2 force constants of an adsorbate by finite differences in our DFT code, 2 runs (134 atoms): 528 to 936 s each on 16 vCPUs (AMD EPYC, Intel Xeon)."]}